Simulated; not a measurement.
{"formula": "Ni5Ge2", "space_group": "Cccm", "property": "orbital make-up of the electronic states", "method": {"name": "r²SCAN, with Löwdin's projections of the states", "program": "our DFT code", "known_error": "In our tests on 61 crystals, our DFT code and VASP agreed within 0.05 eV on a centre and 1 point on a share nine times in ten, but another choice of orbitals often changes a share by 10 to 60% of itself, and typically moves a centre by 0.1 eV, or by 0.3 for an early metal's d and 0.7 for a metal's p."}, "notes": ["Our DFT code projects the states on free atoms' orbitals, made orthogonal by Löwdin's method, and our own script averages over energy, so counts and shares are approximate.", "A shell's centre is the mean energy of the middle 80% of its filled states, over all its element's atoms, and its marks are the means around their 10% and 90% points. Its count includes its share of the bonds, so a formally empty shell has one too.", "Energies are from the Fermi level, and states are counted down to −12 eV, or −17 for Ge 4s and Ge 4p. A shell may have gaps between its marks, so its centre is a mean and needn't be a level. Weight in a distant band can pull a mark far out, and the centre too.", "Densities of states are of both spins, and are converged to about 5%, except beside narrow peaks and in dips. Those at the Fermi level are averaged over about 0.1 eV, so beside a steep edge they take in its tail.", "The rest of the states lies in shells that aren't named, such as most elements' outer s, or in no orbital, as between the atoms. Most metals' empty p shells aren't projected on, so their neighbours' counts and shares take in part of that weight.", "The remaining notes are on the crystal's structure and ground state.", "Another structure of this formula, one from the Materials Project in space group P6_3cm, lies 30 meV per atom below the crystal."], "values": {"filled_shells": {"Ni 3d": {"electrons_per_atom": 8.9, "centre_eV": -2.02, "lower_mark_eV": -4.0, "upper_mark_eV": -0.7}, "Ge 4s": {"electrons_per_atom": 1.5, "centre_eV": -9.82, "lower_mark_eV": -11.7, "upper_mark_eV": -4.4}, "Ge 4p": {"electrons_per_atom": 3.1, "centre_eV": -4.66, "lower_mark_eV": -7.3, "upper_mark_eV": -2.0}}, "states_at_the_fermi_level_per_eV_per_atom": 0.65, "mean_states_per_eV_per_atom_in_ranges_from_the_fermi_level": {"−1.5 to 0 eV": 1.75, "−0.3 to 0 eV": 0.74, "0 to 0.3 eV": 0.46, "0 to 1.5 eV": 0.43}, "shares_at_the_fermi_level_percent": {"Ni 3d": 79, "Ge 4p": 12, "Ge 4s": 3, "the rest": 6}, "states_at_the_fermi_level_per_eV_per_atom_of_its_element": {"Ni 3d": 0.72, "Ge 4s": 0.06, "Ge 4p": 0.28}}, "structure": {"cell": {"a": 5.733, "b": 11.18, "c": 5.049}, "sites": [["Ni", "4a", 0, 0, 0.25], ["Ni", "8h", 0, 0.229, 0.25], ["Ni", "8l", 0.1896, 0.3919, 0], ["Ge", "8l", 0.2198, 0.6113, 0]], "relaxed_in": "r²SCAN", "starting_structure": "a calculated one from the Alexandria database"}, "ground_state": {"method": "r²SCAN", "program": "our DFT code", "energy_above_hull_meV_per_atom": 45, "magnetic_order": "none"}, "notes_on_the_results": {"notes": ["Within 1.5 eV of the Fermi level the density of states, per eV and atom and averaged over about 0.1 eV, is highest (2.73) at −1.40 eV. It stays above half of that from −1.98 to −0.48 eV, which reaches beyond those 1.5 eV. Within 1.5 eV of the Fermi level it is lowest (0.30) at the upper end of that range."]}, "run_times": {"this_property": ["Our DFT code, r²SCAN single point with density of states (14 atoms, 7×7×7 k-mesh, 13×13×13 k-mesh for the density of states): 50 s on 16 vCPUs (AMD EPYC)."]}}